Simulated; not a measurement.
{"formula": "Zr2FePtSb2", "space_group": "I-42d", "property": "Seebeck coefficient against doping and temperature", "of": {"carriers": "holes"}, "method": {"name": "Boltzmann equation at a constant relaxation time, on HSE06's bands with spin–orbit coupling, as our own script fitted them to its levels and r²SCAN's", "program": "The DFT code and BoltzTraP2 26.3.1", "known_error": "In our only tests with gaps over 1 eV in r²SCAN, on three oxides and TiCoSb, whose gaps reach 2.2 eV, it fell short of all 14 measured coefficients, typically by a third."}, "notes": ["BoltzTraP2 interpolated the bands from 132 k-points that symmetry leaves distinct, and misses further points near the edges by about 3 meV.", "In an intermetallic compound of a transition metal, HSE06 can make the gap far too wide.", "Each mass is that of one parabolic band with as many holes and the same conductivity or Seebeck coefficient.", "The values without an axis are for grains of all orientations side by side.", "While one sign of carrier conducts, the coefficient depends on how the relaxation time changes with energy, and not on its length. The second set of values has scattering in proportion to the density of states, which in doped crystals missed measurements by more, nearly always falling short, and sometimes had the wrong sign.", "Doping only moves the Fermi level in the static crystal's bands, which is crude at 10²¹ per cm³. Phonon drag and polarons are left out, and whether the crystal can be so doped or so heated isn't calculated.", "The remaining notes are on the crystal's structure and ground state.", "The gap in r²SCAN is typically 20 to 30% too narrow, by our tests."], "caution": "Some of these results are doubtful; see the notes after them.", "structure": {"cell": {"a": 6.256, "c": 12.384}, "sites": [["Zr", "8d", 0.2398, 0.25, 0.125], ["Fe", "4a", 0, 0, 0], ["Pt", "4b", 0, 0, 0.5], ["Sb", "8d", 0.7682, 0.25, 0.125]], "relaxed_in": "r²SCAN", "starting_structure": "a calculated one from the Open Quantum Materials Database"}, "values": {"net_doping_per_cm3": [1e+18, 1e+19, 1e+20, 1e+21], "seebeck_coefficient_microvolt_per_K": {"300 K": [673, 475, 278, 109], "600 K": [761, 562, 365, 178], "900 K": [804, 610, 412, 218]}, "seebeck_coefficient_with_scattering_by_density_of_states_microvolt_per_K": {"300 K": [632, 434, 239, 70], "600 K": [711, 512, 315, 131], "900 K": [753, 560, 362, 172]}, "seebeck_coefficient_by_axis_microvolt_per_K": {"a": {"300 K": [675, 477, 280, 109], "600 K": [761, 562, 365, 177], "900 K": [803, 608, 410, 216]}, "c": {"300 K": [640, 442, 249, 112], "600 K": [764, 567, 371, 199], "900 K": [816, 638, 441, 253]}}, "conductivity_over_relaxation_time_1e18_per_ohm_m_s": {"300 K": [0.018, 0.18, 1.8, 18], "600 K": [0.017, 0.17, 1.7, 17], "900 K": [0.016, 0.16, 1.6, 15]}, "conductivity_over_relaxation_time_by_axis_1e18_per_ohm_m_s": {"a": {"300 K": [0.026, 0.26, 2.6, 25], "600 K": [0.025, 0.25, 2.5, 24], "900 K": [0.023, 0.23, 2.2, 22]}, "c": {"300 K": [0.0031, 0.031, 0.29, 2.3], "600 K": [0.0026, 0.026, 0.26, 2.5], "900 K": [0.0026, 0.026, 0.26, 2.6]}}, "undoped_seebeck_coefficient_microvolt_per_K": {"900 K": 34}, "undoped_seebeck_coefficient_with_scattering_by_density_of_states_microvolt_per_K": {"900 K": -106}, "undoped_seebeck_coefficient_by_axis_microvolt_per_K": {"a": {"900 K": 177}, "c": {"900 K": -693}}, "undoped_conductivity_over_relaxation_time_1e18_per_ohm_m_s": {"900 K": 0.0014}, "undoped_conductivity_over_relaxation_time_by_axis_1e18_per_ohm_m_s": {"a": {"900 K": 0.0017}, "c": {"900 K": 0.00068}}, "undoped_carriers_of_each_sign_per_cm3": {"900 K": 4.5e+16}, "fermi_level_below_the_valence_band_top_eV": {"300 K": [-0.14, -0.08, -0.02, 0.08], "600 K": [-0.33, -0.22, -0.09, 0.05], "900 K": [-0.55, -0.37, -0.19, 0.01]}, "conductivity_mass_in_electron_masses": {"300 K": [1.6, 1.6, 1.5, 1.6], "600 K": [1.6, 1.6, 1.6, 1.7], "900 K": [1.8, 1.8, 1.8, 1.8]}, "seebeck_mass_in_electron_masses": {"300 K": [4.0, 4.0, 4.0, 4.0], "600 K": [4.0, 4.0, 4.0, 4.0], "900 K": [3.8, 3.8, 3.8, 3.7]}, "highest_power_factor_over_relaxation_time_1e10_W_per_m_K2_s": {"300 K": 21, "600 K": 53, "900 K": 73}, "doping_at_that_power_factor_per_cm3": {"300 K": 1e+21, "600 K": 1e+21, "900 K": 1e+21}, "seebeck_coefficient_at_that_power_factor_microvolt_per_K": {"300 K": 111, "600 K": 178, "900 K": 218}, "gap_of_these_bands_eV": 1.54}, "ground_state": {"method": "r²SCAN", "program": "dft", "energy_above_hull_meV_per_atom": 0, "magnetic_order": "none"}, "notes_on_the_results": {"notes": ["The bands are r²SCAN's, corrected by a fit to HSE06's own levels at 47 k-points. Near the edges the fit misses a point that is left out of it by about 9 meV, on average.", "The bands have a gap of 1.54 eV, against a gap of 1.19 eV in r²SCAN with spin–orbit coupling.", "Within 0.3 eV of their top, the valence bands have maxima at the zone-boundary point k = (0.5, 0.5, 0) (2 valleys, shared by 2 bands), at Γ (one valley, 0.08 eV lower), at the zone-boundary point k = (0.5, 0.5, 0.5) (2 valleys, in one spin–orbit branch, 0.10 eV lower) and at the zone-boundary point k = (0.5, 0.5, 0) (2 valleys, 0.14 eV lower). Here k is in the reciprocal axes of the conventional cell. Valleys with a barrier of under 15 meV between them count as one. Where the coupling parts the spins, a valley that is named for a point may lie beside it.", "The undoped values hang on the gap, and the coefficient above all on the assumption that electrons and holes have the same relaxation time. At 900 K the two sets disagree even in its sign, so the bands alone don't settle it. At 900 K they hold only for a perfect crystal, since a real one's defects can outnumber so few carriers. At 300 and 600 K the gap is too wide for the sums to give them.", "The highest power factor is sought among the dopings of 10¹⁷ to 10²¹ per cm³ that give the coefficient the carriers' own sign, and leave the Fermi level within 0.5 eV of the gap. At 600 and 900 K it is still rising at one of those limits."]}, "run_times": {"this_property": ["r²SCAN+SOC single point with band energies, 5 runs (12 atoms, 36 k-points): from 14 s (bands at 12 k-points) to 42 s (bands at 64 k-points) on 16 vCPUs, summing to 2.0 min.", "r²SCAN+SOC single point with band energies, 2 runs (12 atoms, 36 k-points): 23 s (bands at 5 k-points) and 23 s (bands at 4 k-points) on 4 vCPUs (AMD EPYC).", "Gaussian-process model of a hybrid's correction to the bands, 4 runs: 2 to 3 s each on 4 vCPUs (Intel Xeon), summing to 10 s.", "HSE06+SOC single point with band energies, 4 runs (12 atoms, 16 k-points, light settings): from 2.8 min to 3.2 min (both of those: bands at 9 k-points) on 16 vCPUs (AMD EPYC), summing to 12 min.", "BoltzTraP2, band interpolation and Boltzmann transport (12 atoms, 34 bands, 132 irreducible k-points): 11 s on 4 vCPUs (Intel Xeon).", "BoltzTraP2, band interpolation and search for valleys (12 atoms, 34 bands, 132 irreducible k-points): 4 s on 4 vCPUs (Intel Xeon).", "Together these used 3.8 vCPU-hours."]}}